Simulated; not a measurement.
{"formula": "RbLiSe", "space_group": "P4/nmm", "property": "lattice thermal conductivity", "of": {"temperature_K": 300}, "method": {"name": "the phonons' Boltzmann equation with three-phonon, four-phonon and isotope scattering, and wave-like tunnelling between branches, on forces from r²SCAN+rVV10", "program": "The DFT code, phono3py 4.13 and FourPhonon 1.3, with our own scripts for the force constants", "known_error": "In our test of r²SCAN near 300 K on 44 crystals that are bonded in three dimensions, it lay typically 13% above single crystals' measured values and 50% above polycrystals', and one in ten was off by a factor of 2."}, "notes": ["The crystal is taken as perfectly ordered, and any mixing of its elements on one kind of site, as in a solid solution, would usually lower the conductivity, and greatly if their masses differ widely.", "The conductivity is a mean over directions, for the perfect lattice as it is at 0 K, whether or not that survives to this temperature.", "The force constants were fitted to the forces in 108 randomly displaced supercells, with Born charges found by perturbation theory with r²SCAN.", "The strongest bonds set the cubic forces' share, which says little of a loosely held atom.", "The carriers' medians are weighted by the heat that each mode carries, and that of the free path needn't be the product of the other two. These medians follow whichever modes still carry the heat, so more scattering can raise them.", "Branches are counted from the lowest at each wavevector.", "The phonons' mesh has 2,025 wavevectors, and a listed mode's share of the heat is that of all its equivalent wavevectors together. The modes nearest Γ also stand for the longer waves that the mesh misses, so their shares, and those of the lowest frequencies, depend on the mesh.", "Tunnelling between branches is in the conductivity, and is left out of the shares of the heat and of the medians.", "The grains' walls are taken to scatter every phonon. The values by axis within one grain have the bulk crystal's tunnelling.", "Wavevectors q are in the reciprocal axes of the conventional cell.", "The remaining notes are on the crystal's structure and ground state.", "The gap in r²SCAN+rVV10 is typically 20 to 30% too narrow, by our tests."], "caution": "Some of these results are doubtful; see the notes after them.", "values": {"conductivity_W_per_m_K": 2.3, "conductivity_by_axis_W_per_m_K": {"a": 2.8, "b": 2.8, "c": 1.4}, "isotopically_pure_conductivity_W_per_m_K": 2.4, "conductivity_in_100_nm_grains_W_per_m_K": 1.8, "conductivity_by_axis_within_one_100_nm_grain_W_per_m_K": {"a": 2.2, "b": 2.2, "c": 1.0}, "frequency_below_which_heat_is_carried_in_100_nm_grains_cm-1": {"50%": 56, "90%": 109}, "percent_of_heat_by_the_lowest_three_branches_in_100_nm_grains": 64, "lattice_thermal_diffusivity_mm2_per_s": 1.6, "isochoric_heat_capacity_MJ_per_m3_K": 1.49, "heat_carriers": {"median_free_path_nm": 15, "median_speed_km_per_s": 1.9, "median_lifetime_ps": 7.7, "percent_of_heat_capacity_that_carries_half_the_heat": 2.4}, "frequency_below_which_heat_is_carried_cm-1": {"50%": 48, "90%": 104}, "percent_of_heat_by_frequency_cm-1": {"0 to 20": 19, "20 to 40": 23, "40 to 60": 23, "60 to 80": 16, "80 to 100": 8, "100 to 120": 7, "over 120": 5}, "percent_of_heat_by_branch": {"1": 27, "2": 22, "3": 22, "4": 3, "5": 6, "6": 7, "7 to 18": 14}, "modes_that_carry_the_most_heat": [{"branch": 3, "at": "q = (1/15, 0, 0)", "equivalent_wavevectors": 4, "frequency_cm-1": 18, "speed_km_per_s": 3.6, "lifetime_ps": 65, "percent_of_heat": 3.6}, {"branch": 3, "at": "q = (1/15, 0, 1/9)", "equivalent_wavevectors": 8, "frequency_cm-1": 23, "speed_km_per_s": 3.3, "lifetime_ps": 33, "percent_of_heat": 2.7}, {"branch": 1, "at": "q = (1/15, 0, 0)", "equivalent_wavevectors": 4, "frequency_cm-1": 8, "speed_km_per_s": 1.8, "lifetime_ps": 160, "percent_of_heat": 2.1}, {"branch": 1, "at": "q = (1/15, 0, 1/9)", "equivalent_wavevectors": 8, "frequency_cm-1": 13, "speed_km_per_s": 1.9, "lifetime_ps": 72, "percent_of_heat": 1.9}, {"branch": 3, "at": "q = (0, 0, 1/9)", "equivalent_wavevectors": 2, "frequency_cm-1": 16, "speed_km_per_s": 3.2, "lifetime_ps": 67, "percent_of_heat": 1.5}, {"branch": 2, "at": "q = (1/15, 0, 1/9)", "equivalent_wavevectors": 8, "frequency_cm-1": 15, "speed_km_per_s": 2.4, "lifetime_ps": 32, "percent_of_heat": 1.3}, {"branch": 2, "at": "q = (1/15, 0, 0)", "equivalent_wavevectors": 4, "frequency_cm-1": 13, "speed_km_per_s": 2.6, "lifetime_ps": 44, "percent_of_heat": 1.3}, {"branch": 3, "at": "q = (2/15, 1/15, 1/9)", "equivalent_wavevectors": 16, "frequency_cm-1": 43, "speed_km_per_s": 3.4, "lifetime_ps": 9.0, "percent_of_heat": 1.2}], "heat_capacity_weighted_anharmonic_linewidth_percent_of_frequency": 2.6, "cubic_forces_at_classical_thermal_displacements_percent_of_harmonic": 22, "four_phonon_percent_of_heat_carrying_phonons_scattering": 13, "tunnelling_percent_of_conductivity": 4}, "structure": {"origin_choice": 2, "cell": {"a": 4.577, "c": 7.442}, "sites": [["Rb", "2c", 0.25, 0.25, 0.3417], ["Li", "2a", 0.75, 0.25, 0], ["Se", "2c", 0.25, 0.25, 0.8187]], "relaxed_in": "r²SCAN+rVV10", "starting_structure": "a calculated one from the Materials Project"}, "ground_state": {"method": "r²SCAN+rVV10", "program": "dft", "energy_above_hull_meV_per_atom": 0, "magnetic_order": "none"}, "notes_on_the_results": {"notes": ["The conductivity would be 19% higher without four-phonon scattering, and 2% lower in the relaxation-time approximation.", "Our own correction for the longest sound waves, which phono3py's mesh samples poorly, gives 8% of the conductivity.", "Tunnelling isn't calculated again for the mean values without four-phonon scattering, with one isotope of each element and in grains, but is held at 0.08 W/(m K).", "By the fitted force constants, the lowest optical mode at Γ is 69 cm⁻¹, moving the atoms mostly perpendicular to c, with 84% of its kinetic energy on Rb and 16% on Se; and the lowest mode of the waves that double the cell, at Z, is 27 cm⁻¹, moving the atoms mostly perpendicular to c, with 53% of its kinetic energy on Se and 42% on Rb. Under 40 cm⁻¹ the fit can be off by tens of cm⁻¹, and can hide a weak instability.", "A separate calculation of its harmonic spectrum, by frozen waves, found no imaginary mode at its own wavevectors.", "The remaining notes are on the crystal's structure and ground state.", "Learned potentials relaxed some other structures of this formula and put them higher, and DFT didn't calculate them, so one may still be lower."]}, "run_times": {"this_property": ["Drawing of randomly displaced supercells: 1 s on 4 vCPUs (AMD EPYC).", "r²SCAN+rVV10 single point, 58 runs: from 6 s (30 atoms, 8 k-points) to 19 s (30 atoms, 3×3×3 k-mesh) on 16 vCPUs (AMD EPYC), summing to 9.4 min.", "r²SCAN+rVV10 single point, 54 runs: from 7 s (18 atoms, 12 k-points) to 22 s (24 atoms, 12 k-points) on 4 vCPUs, summing to 14 min.", "r²SCAN DFPT permittivity and Born charges with their ground state (6 atoms, 75 k-points, further k-points of its own for the field's response): 15 s on 4 vCPUs (AMD EPYC).", "phono3py and FourPhonon, phonon Boltzmann transport with three-phonon scattering and randomly sampled four-phonon processes, after a fit of force constants to given forces (6 atoms, 2,025 three-phonon q-points): 3.3 min on 16 vCPUs (AMD EPYC).", "Together these used 4.3 vCPU-hours."]}}